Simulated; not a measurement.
{"property": "hyperfine couplings of a paramagnetic defect, as ESR and ENDOR would see them", "host": "α-Al₂O₃", "formula": "Al2O3", "defect": "C on a site of Al next to Mg on a site of Al", "symbol": "C_Al–Mg_Al", "charge": -1, "spin_S": "1/2", "method": "Every coupling is calculated by DFT, and not measured, in the plane-wave PAW program VASP 6.6.1 (a patched build), with the tensors as in Szász, Hornos, Marsman and Gali (Phys. Rev. B 88, 075202). Each is under its method's name: the screened hybrid HSE06; DD-PBE0, an unscreened hybrid with a share of 1/ε∞ = 0.322 of exact exchange (with ε∞ from r²SCAN in our DFT code); the meta-GGA r²SCAN; or the GGA PBEsol. With less exact exchange a trapped carrier tends to spread further. The cell has 190 sites, on r²SCAN's lattice from our DFT code, with the Γ point alone, a cutoff of 405 eV and the PAW files Al_GW, C, Mg_pv and O. The starting structure and the spin came from an earlier search over sites, shapes and spins, in r²SCAN and HSE06 in our DFT code. HSE06 relaxed it at that spin, aiming at forces under 0.05 eV/Å. Each method was then made self-consistent at that one structure and spin, from HSE06's orbitals. The contact term includes VASP's perturbative term for the core's polarisation at C and O, which VASP finds with a GGA's potential in every method. It leaves out the frozen core's polarisation at Al and Mg. The calculation is scalar-relativistic, with no spin–orbit coupling, and so has no g shift and no orbital term. It has no vibrations either. Nuclear spins, moments and abundances are from EasySpin's table, after Stone (IAEA INDC(NDS)-0658 and 0650).", "lab_check": "For nuclei other than transition-metal guests' own, the method passed its check against 73 measured couplings of 45 centres: HSE06's median error in a coupling's size was 7%, with 65 within 30%. DD-PBE0's was 7%, r²SCAN's 10% and PBEsol's 19%. HSE06's median error in 16 measured quadrupole couplings' sizes was 8%, and 58 of 71 centres had the point group of their source's model. Signs weren't checked, and many of the measured values were read from abstracts or from others' tables. Another 8 measured centres have no finished calculation.", "known_error": "In tests in HSE06 on a few centres, the largest coupling of the atom with the most spin changed by up to 7% in a cell twice as large (5 centres, in SiC, AlN, Si₃N₄ and HfO₂), by up to 3% with a higher cutoff and finer grids (9 centres), and by under 1% when relaxed further (10). In the first two of those tests, weaker couplings changed by up to 11% and 6%. All of those were at the Γ point. For five more centres in smaller cells of InGaZnO₄, In₂O₃ and ZnO, three of them at a mean-value point, the higher cutoff and finer grids changed none by over 4%. In narrower gaps the spin reaches further, and the errors are larger: for Se⁺ in Si, in PBEsol, 512 sites on a mesh changed the nearest Si's coupling by about 20%, and a weaker one by over a factor of two. Each PAW file was tested on a few small radicals or free ions, against all-electron X2C in PySCF in the same functional, with the coupling's operator by our own code. Each isotope below has VASP's error in a for the worst test with s-like spin, and for the worst with pure p or d spin, whose a comes from polarisation alone, where there was such a test. Those errors are percentages of the all-electron HSE06 value, and a positive one lies on the side away from zero. With p or d spin, much of r²SCAN's and PBEsol's difference from HSE06 in a is this error in the core's treatment, so b and the atoms' spins compare the functionals more fairly. The field gradients weren't tested in that way. Quadrupole couplings of B, Zn, Ga, Ge and In may be somewhat off. Searching 61 defects again, with three times the random moves, found a lower state at 7 of their 183 stable charges (4%).", "definitions": "Couplings are for H = S·A·I, with the state's whole spin S, and include the sign of the isotope's magnetic moment. The isotropic part a is the contact term. The axial part b is half of the dipolar principal value of largest size, so an axial tensor has a + 2b along its axis and a − b across it. At g = 2, 28.0 MHz splits a line by 1 mT. Vzz is the electric field gradient's principal value of largest size, and η is |Vxx − Vyy|/|Vzz|. In the methods other than HSE06, b and Vzz are from the principal values whose axes lie nearest to HSE06's. An atom's spin is the net spin, in electrons, of all the space that is nearer to it than to any other atom, so a vacancy's is shared among its neighbours. The parts by angular momentum are those within its PAW sphere, which misses much of a diffuse orbital and can take in some of a neighbour's. Places are in Å from the defect's middle. They and the axes are in the Cartesian frame of the primitive cell below. A small v is a vacancy.", "notes": ["The quadrupole coupling of Al may be somewhat too small, through its PAW file."], "structure_in_HSE06": {"in_words": "One C lies 0.65 Å from a 6-fold site of Al, with 3 O at 1.37 to 1.41 Å. One Mg lies on a 6-fold site of Al, with 6 O at 1.94 to 2.10 Å. Those two atoms are 2.96 Å apart.", "atoms_as_element_x_y_z_spin": ["C 0.01 1.40 -0.49 0.71", "Mg -0.01 -1.40 0.49 0.00", "O 0.79 0.29 -0.27 0.06", "O -1.36 1.31 -0.21 0.06", "O 0.63 2.63 -0.22 0.05", "O -1.76 -1.25 -0.34 0.00", "O 0.75 -2.99 -0.33 0.00", "O 1.49 -1.37 1.92 0.00", "O -0.76 -2.71 1.93 0.00", "O -0.78 -0.11 1.96 0.00"]}, "spin_on_all_atoms_by_element": {"HSE06": {"Al": 0.04, "C": 0.71, "Mg": 0.0, "O": 0.24}, "DD-PBE0": {"Al": 0.04, "C": 0.72, "Mg": 0.0, "O": 0.24}, "r²SCAN": {"Al": 0.04, "C": 0.72, "Mg": 0.0, "O": 0.23}, "PBEsol": {"Al": 0.06, "C": 0.66, "Mg": 0.0, "O": 0.28}}, "isotopes": {"¹³C": {"I": "1/2", "γ/2π_MHz/T": 10.708, "natural_abundance_percent": 1.07, "tests_on_radicals": {"with s-like spin": {"all_electron_a_in_HSE06_MHz": 288, "VASP's_error_percent": {"HSE06": 1, "r²SCAN": 9, "PBEsol": 5}}, "with pure p spin": {"all_electron_a_in_HSE06_MHz": 83.2, "VASP's_error_percent": {"HSE06": 5, "r²SCAN": 40, "PBEsol": 19}}, "VASP's_error_in_b_in_HSE06_percent": 3}}, "²⁵Mg": {"I": "5/2", "γ/2π_MHz/T": -2.608, "Q_barn": 0.199, "natural_abundance_percent": 10.0, "tests_on_radicals": {"with s-like spin": {"all_electron_a_in_HSE06_MHz": -177, "VASP's_error_percent": {"HSE06": 0, "r²SCAN": -6, "PBEsol": 0}}, "VASP's_error_in_b_in_HSE06_percent": 1}}, "¹⁷O": {"I": "5/2", "γ/2π_MHz/T": -5.774, "Q_barn": -0.0256, "natural_abundance_percent": 0.038, "tests_on_radicals": {"with s-like spin": {"all_electron_a_in_HSE06_MHz": -275, "VASP's_error_percent": {"HSE06": 3, "r²SCAN": 15, "PBEsol": 6}}, "with pure p spin": {"all_electron_a_in_HSE06_MHz": -58.8, "VASP's_error_percent": {"HSE06": 5, "r²SCAN": 69, "PBEsol": 19}}, "VASP's_error_in_b_in_HSE06_percent": 2}}, "²⁷Al": {"I": "5/2", "γ/2π_MHz/T": 11.103, "Q_barn": 0.1466, "natural_abundance_percent": 100.0, "tests_on_radicals": {"with s-like spin": {"all_electron_a_in_HSE06_MHz": 640, "VASP's_error_percent": {"HSE06": -1, "r²SCAN": -5, "PBEsol": 0}}, "with pure p spin": {"all_electron_a_in_HSE06_MHz": -118, "VASP's_error_percent": {"HSE06": 4, "r²SCAN": 11, "PBEsol": -4}}, "VASP's_error_in_b_in_HSE06_percent": 0}}}, "about_the_shells": "No symmetry was imposed on the runs. The approximate point group has those of the crystal's operations that keep the nearby atoms within 0.07 Å (0.2 Å in a flexible network, if its bonds match), and the main spins and their couplings within 15%, in HSE06 or on a mesh if one was run. Spins and tensors are averaged over it, since the supercell and its k-point often have less symmetry than the defect. Where they split like nuclei by more than that, the group found is too low. A shell is the nuclei of one element that lie about as far from the defect's middle and whose principal values match within about 5% of the largest, by symmetry or by chance. Its values are their mean, and its place, neighbours and axis are those of one of them. Only the defect's own atoms, those with the most spin and the most strongly coupled are given, and none that lies nearly as close to the defect's image in the next cell. The values are for one frozen structure, whose spin can be gathered on fewer atoms than ESR finds. A real centre that hops or tunnels between like distortions shows their average, and one on another of the host's sites may differ.", "approximate_point_group": "C1", "shells": [{"nucleus": "¹³C", "count": 1, "role": "the defect's own and the one with the most spin in HSE06", "place_Å": "0.01 1.40 -0.49", "neighbours": "3 O at 1.37 to 1.41 Å", "spin_on_each_atom": {"HSE06": 0.71, "DD-PBE0": 0.72, "r²SCAN": 0.719, "PBEsol": 0.662}, "spin_in_its_sphere_in_HSE06": {"s": 0.082, "p": 0.411}, "isotropic_a_MHz": {"HSE06": 529, "DD-PBE0": 540, "r²SCAN": 586, "PBEsol": 475}, "core's_part_of_a_in_HSE06_MHz": -87.2, "axial_b_MHz": {"HSE06": 82.1, "DD-PBE0": 83.2, "r²SCAN": 85.2, "PBEsol": 75.8}, "principal_values_in_HSE06_MHz": [694, 448, 447], "axis_of_b_in_HSE06": "0.03 -0.04 1.00"}, {"nucleus": "²⁵Mg", "count": 1, "role": "the defect's own", "place_Å": "-0.01 -1.40 0.49", "from_the_nearest_atom_with_the_most_spin_Å": 2.96, "neighbours": "6 O at 1.94 to 2.10 Å", "spin_on_each_atom": {"HSE06": 0.002, "DD-PBE0": 0.002, "r²SCAN": 0.002, "PBEsol": 0.003}, "isotropic_a_MHz": {"HSE06": -0.51, "DD-PBE0": -0.47, "r²SCAN": -0.5, "PBEsol": -0.63}, "axial_b_MHz": {"HSE06": -0.18, "DD-PBE0": -0.18, "r²SCAN": -0.18, "PBEsol": -0.17}, "principal_values_in_HSE06_MHz": [-0.86, -0.38, -0.28], "axis_of_b_in_HSE06": "0.29 0.93 -0.22", "quadrupole_coupling_eQVzz/h_MHz": {"HSE06": 7.07, "DD-PBE0": 7.03, "r²SCAN": 7.13, "PBEsol": 6.79}, "η_in_HSE06": 0.46}, {"nucleus": "¹⁷O", "count": 1, "place_Å": "-1.36 1.31 -0.21", "from_the_nearest_atom_with_the_most_spin_Å": 1.4, "neighbours": "1 C at 1.40 Å and 3 Al at 1.93 to 2.23 Å", "spin_on_each_atom": {"HSE06": 0.061, "DD-PBE0": 0.06, "r²SCAN": 0.058, "PBEsol": 0.068}, "spin_in_its_sphere_in_HSE06": {"s": 0.004, "p": 0.034}, "isotropic_a_MHz": {"HSE06": -36.3, "DD-PBE0": -36.5, "r²SCAN": -43.3, "PBEsol": -33.2}, "core's_part_of_a_in_HSE06_MHz": 6.46, "axial_b_MHz": {"HSE06": -12.1, "DD-PBE0": -12.2, "r²SCAN": -12.2, "PBEsol": -11.9}, "principal_values_in_HSE06_MHz": [-60.6, -25.6, -22.8], "axis_of_b_in_HSE06": "-0.22 -0.08 0.97", "quadrupole_coupling_eQVzz/h_MHz": {"HSE06": -9.42, "DD-PBE0": -9.51, "r²SCAN": -9.41, "PBEsol": -8.87}, "η_in_HSE06": 0.24}, {"nucleus": "¹⁷O", "count": 1, "place_Å": "0.63 2.63 -0.22", "from_the_nearest_atom_with_the_most_spin_Å": 1.41, "neighbours": "1 C at 1.41 Å and 3 Al at 1.95 to 2.13 Å", "spin_on_each_atom": {"HSE06": 0.054, "DD-PBE0": 0.053, "r²SCAN": 0.051, "PBEsol": 0.059}, "spin_in_its_sphere_in_HSE06": {"s": 0.003, "p": 0.028}, "isotropic_a_MHz": {"HSE06": -33.9, "DD-PBE0": -34.0, "r²SCAN": -40.8, "PBEsol": -31.2}, "core's_part_of_a_in_HSE06_MHz": 5.36, "axial_b_MHz": {"HSE06": -10.8, "DD-PBE0": -10.8, "r²SCAN": -10.8, "PBEsol": -10.4}, "principal_values_in_HSE06_MHz": [-55.4, -24.5, -21.7], "axis_of_b_in_HSE06": "0.09 0.22 0.97", "quadrupole_coupling_eQVzz/h_MHz": {"HSE06": -8.84, "DD-PBE0": -8.92, "r²SCAN": -8.82, "PBEsol": -8.34}, "η_in_HSE06": 0.25}, {"nucleus": "¹⁷O", "count": 1, "place_Å": "0.79 0.29 -0.27", "from_the_nearest_atom_with_the_most_spin_Å": 1.37, "neighbours": "1 C at 1.37 Å, 1 Mg at 2.01 Å and 2 Al at 2.08 to 2.12 Å", "spin_on_each_atom": {"HSE06": 0.063, "DD-PBE0": 0.061, "r²SCAN": 0.059, "PBEsol": 0.069}, "spin_in_its_sphere_in_HSE06": {"s": 0.003, "p": 0.035}, "isotropic_a_MHz": {"HSE06": -25.3, "DD-PBE0": -25.6, "r²SCAN": -32.2, "PBEsol": -21.9}, "core's_part_of_a_in_HSE06_MHz": 6.73, "axial_b_MHz": {"HSE06": -12.4, "DD-PBE0": -12.4, "r²SCAN": -12.3, "PBEsol": -12.1}, "principal_values_in_HSE06_MHz": [-50.0, -14.1, -11.7], "axis_of_b_in_HSE06": "0.16 -0.18 0.97", "quadrupole_coupling_eQVzz/h_MHz": {"HSE06": -9.48, "DD-PBE0": -9.57, "r²SCAN": -9.48, "PBEsol": -8.91}, "η_in_HSE06": 0.21}, {"nucleus": "²⁷Al", "count": 1, "place_Å": "2.39 -0.01 1.09", "from_the_nearest_atom_with_the_most_spin_Å": 3.18, "neighbours": "6 O at 1.82 to 2.12 Å", "spin_on_each_atom": {"HSE06": 0.01, "DD-PBE0": 0.009, "r²SCAN": 0.01, "PBEsol": 0.012}, "spin_in_its_sphere_in_HSE06": {"s": 0.002, "p": 0.003, "d": 0.001}, "isotropic_a_MHz": {"HSE06": 21.4, "DD-PBE0": 19.7, "r²SCAN": 23.0, "PBEsol": 30.2}, "axial_b_MHz": {"HSE06": 1.92, "DD-PBE0": 1.86, "r²SCAN": 1.95, "PBEsol": 2.17}, "principal_values_in_HSE06_MHz": [25.3, 19.5, 19.4], "axis_of_b_in_HSE06": "0.82 -0.15 0.56", "quadrupole_coupling_eQVzz/h_MHz": {"HSE06": 5.45, "DD-PBE0": 5.51, "r²SCAN": 5.23, "PBEsol": 5.21}, "η_in_HSE06": 0.31}, {"nucleus": "²⁷Al", "count": 1, "place_Å": "2.31 0.07 -1.66", "from_the_nearest_atom_with_the_most_spin_Å": 2.9, "neighbours": "6 O at 1.76 to 2.08 Å", "spin_on_each_atom": {"HSE06": 0.005, "DD-PBE0": 0.005, "r²SCAN": 0.005, "PBEsol": 0.006}, "spin_in_its_sphere_in_HSE06": {"s": 0.002, "p": 0.002, "d": 0.001}, "isotropic_a_MHz": {"HSE06": 14.4, "DD-PBE0": 13.6, "r²SCAN": 15.0, "PBEsol": 18.8}, "axial_b_MHz": {"HSE06": 1.56, "DD-PBE0": 1.53, "r²SCAN": 1.56, "PBEsol": 1.73}, "principal_values_in_HSE06_MHz": [17.6, 13.1, 12.7], "axis_of_b_in_HSE06": "0.84 -0.23 -0.49", "quadrupole_coupling_eQVzz/h_MHz": {"HSE06": -7.72, "DD-PBE0": -7.78, "r²SCAN": -7.43, "PBEsol": -7.45}, "η_in_HSE06": 0.66}, {"nucleus": "²⁷Al", "count": 1, "place_Å": "-0.04 4.12 1.07", "from_the_nearest_atom_with_the_most_spin_Å": 3.14, "neighbours": "6 O at 1.83 to 2.08 Å", "spin_on_each_atom": {"HSE06": 0.006, "DD-PBE0": 0.006, "r²SCAN": 0.006, "PBEsol": 0.007}, "spin_in_its_sphere_in_HSE06": {"s": 0.002, "p": 0.002, "d": 0.001}, "isotropic_a_MHz": {"HSE06": 14.4, "DD-PBE0": 13.3, "r²SCAN": 15.4, "PBEsol": 20.1}, "axial_b_MHz": {"HSE06": 1.45, "DD-PBE0": 1.41, "r²SCAN": 1.46, "PBEsol": 1.59}, "principal_values_in_HSE06_MHz": [17.3, 13.1, 12.9], "axis_of_b_in_HSE06": "-0.31 0.80 0.52", "quadrupole_coupling_eQVzz/h_MHz": {"HSE06": 4.5, "DD-PBE0": 4.53, "r²SCAN": 4.32, "PBEsol": 4.34}, "η_in_HSE06": 0.57}], "agreement_between_methods": {"about": "Each is against HSE06. The overlap is 1 − Σ|s − s′|/Σ(|s| + |s′|) over all atoms, and is 1 where their spins are the same. The counts and the mean are over the shells above that have a principal value of 5 MHz or more in HSE06, and the mean is of the changes' sizes, in the principal value whose axis lies nearest to that of HSE06's largest.", "DD-PBE0": {"overlap_of_the_atoms'_spins": 0.99, "shells_with_the_same_sign_of_a": "7 of 7", "same_strongest_shell": true, "mean_change_in_the_largest_principal_value_percent": 3}, "r²SCAN": {"overlap_of_the_atoms'_spins": 0.99, "shells_with_the_same_sign_of_a": "7 of 7", "same_strongest_shell": true, "mean_change_in_the_largest_principal_value_percent": 9}, "PBEsol": {"overlap_of_the_atoms'_spins": 0.95, "shells_with_the_same_sign_of_a": "7 of 7", "same_strongest_shell": true, "mean_change_in_the_largest_principal_value_percent": 18}}, "host_crystal": {"space_group": "R-3c", "primitive_cell_Å": ["-4.7596 0.0000 0.0000", "2.3798 -4.1219 0.0000", "-2.3798 1.3740 4.3321"], "supercell_matrix": [[-2, -3, -1], [0, 2, -1], [3, 0, -1]], "nearest_image_Å": 12.7}, "run_times": ["a rough start in PBEsol or PBEsol+U, an HSE06 relaxation, and the couplings in HSE06 and then in the three other methods, in VASP (190 atoms): 3,374 s on 16 vCPUs (Intel Xeon)."]}